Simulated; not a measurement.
{"material": "amorphous Ga₇Te₇₈Se₁₅", "family": "infrared chalcogenide glasses", "design": {"base": "Te", "second": "Ga", "second_percent": 7, "third": "Se", "third_percent": 15, "fourth": null, "fourth_percent": 0}, "nominal_atomic_percent": {"Ga": 7.0, "Se": 15.0, "Te": 78.0}, "method": "One cell of this glass. A learned potential (a NEP) made a melt of about 100 atoms at 1400 K. The DFT code then cooled it on r²SCAN+rVV10's own forces, from 1200 to 300 K at 14 K/ps under 0.3 GPa, at Γ, with large-core PAW datasets, a cutoff of 300 eV, a smearing of 0.15 eV, steps of 10 fs and a loose convergence of the electrons. It then relaxed the atoms and the volume at 0 K, with its usual datasets. One cell's values scatter about the glass's. The load was chosen to bring six trial glasses near their measured densities when a learned potential cooled them. So fast a quench leaves more disorder than a real glass has, and the composition may really crystallise or unmix. The DFT code calculated the cells in r²SCAN+rVV10 at Γ, without spin. A cell counts as relaxed if no force is over 0.15 eV/Å. A learned potential proposes how the ions follow a strain or a field, and directions in which it slides are pinned. That can leave one cell's modulus a fifth too high. The moduli are Voigt's averages, an upper bound. Neighbours are counted within 0.4 Å of the sum of their covalent radii but not across four-membered rings, and their means are over the atoms. The mean bond length averages each kind of bond's median. The formation energy is from the elements' crystals, in the same build and at the same cutoff but on their own k-meshes, with no correction. The electrons' responses are plain r²SCAN's. ε∞ and the Born charges are by perturbation theory, on a shifted 2×2×2 mesh. The spectrum is the DFT code's, of independent electrons on a 2×2×2 mesh, with the empty bands raised by HSE06's shift. Tauc's line is fitted where α is 100,000 to 400,000 per cm. The index is at 1550 nm, from that spectrum alone. The index leaves out the defects' absorption, below the Tauc gap or under 0.25 eV in r²SCAN. From that cut up to the foot of the range of Tauc's fit, or to 0.2 eV above the cut if that is higher, ε₂ is capped by a curve of Tauc's form, (1 − cut/E)², which is scaled to meet the spectrum there, so that ε₂ falls to zero with no step. That shape is a choice. The cut, and the share of ε₂ that the cap keeps, are the whole glass's. A nearly gapless cell's index can be a fifth from the others'. In plain r²SCAN this cell's gap is 0.25 eV at Γ, but 0.03 eV on the spectrum's mesh, so a gap at Γ overstates its band gap.", "check_against_measurements": "None of these values has been checked against measurements.", "atoms_in_the_cell": {"Ga": 8, "Se": 15, "Te": 79}, "density_g_per_cm3": 5.459, "youngs_modulus_gpa": null, "mean_coordination": 2.255, "mean_bond_length_angstrom": 2.696, "formation_energy_ev_per_atom": 0.001, "refractive_index": 3.978, "tauc_gap_ev": 0.851, "bulk_modulus_gpa": null, "shear_modulus_gpa": null, "hse06_gap_between_levels_at_gamma_ev": 0.366, "failures": ["It gave no response to a field. Its gap in r²SCAN is under 0.25 eV, at Γ or on a 2×2×2 mesh, which is too narrow for a response to a field."], "structure_relaxed_by_dft": {"cubic_cell_side_angstrom": 15.321, "positions_angstrom": {"Ga": [[4.584, 13.932, 14.737], [5.579, 8.817, 10.066], [14.182, 7.304, 5.759], [12.244, 9.078, 7.562], [12.689, 13.161, 2.576], [0.779, 14.644, 3.434], [3.944, 6.205, 12.331], [13.291, 10.046, 4.032]], "Se": [[14.224, 9.753, 6.352], [5.569, 11.229, 9.548], [5.556, 12.312, 0.955], [11.387, 11.36, 3.465], [1.653, 13.498, 1.487], [13.319, 12.768, 0.287], [3.997, 8.535, 11.818], [3.802, 12.599, 12.873], [6.29, 5.561, 12.584], [2.637, 14.676, 5.057], [2.74, 4.57, 11.046], [0.242, 1.633, 3.182], [14.422, 13.184, 4.291], [9.829, 0.583, 12.384], [6.275, 3.312, 11.935]], "Te": [[2.647, 5.876, 14.61], [10.123, 5.759, 13.818], [8.438, 12.045, 4.52], [14.955, 14.891, 13.254], [5.551, 10.027, 6.396], [11.601, 4.048, 4.635], [14.122, 6.506, 0.248], [9.251, 4.966, 3.481], [10.292, 2.656, 6.702], [11.607, 0.25, 2.634], [13.079, 0.841, 5.976], [4.435, 4.032, 0.343], [14.192, 2.9, 7.507], [1.387, 1.764, 7.711], [8.152, 1.162, 8.862], [6.145, 13.432, 5.395], [4.071, 13.164, 3.486], [9.858, 14.238, 5.597], [2.123, 10.084, 15.048], [2.605, 0.18, 0.239], [2.903, 14.654, 11.605], [4.386, 15.07, 7.895], [7.786, 1.038, 3.229], [5.138, 1.146, 2.17], [4.706, 6.808, 4.616], [0.374, 10.703, 3.078], [4.406, 3.815, 9.233], [2.898, 4.612, 7.002], [11.512, 5.58, 0.887], [1.673, 8.388, 1.886], [10.669, 0.392, 14.932], [1.974, 12.107, 7.296], [4.87, 10.197, 14.919], [15.031, 5.512, 9.44], [9.45, 9.3, 0.945], [6.543, 11.313, 11.924], [8.122, 4.49, 6.726], [12.828, 6.387, 7.88], [0.471, 14.634, 8.963], [11.853, 9.86, 13.536], [5.38, 15.273, 10.455], [14.864, 3.791, 13.369], [13.216, 14.214, 7.972], [8.707, 13.901, 8.107], [8.682, 13.996, 0.58], [9.16, 11.989, 14.031], [5.973, 7.642, 7.801], [11.344, 10.683, 9.331], [12.126, 3.305, 13.163], [7.665, 4.999, 9.473], [11.695, 15.307, 10.473], [13.083, 13.378, 11.753], [13.864, 1.293, 1.35], [2.387, 10.824, 9.675], [8.046, 7.58, 14.625], [0.839, 6.247, 4.464], [4.366, 2.27, 13.414], [14.753, 4.9, 2.51], [8.326, 13.584, 11.846], [3.845, 2.254, 4.486], [8.167, 8.942, 11.222], [0.118, 1.686, 11.57], [13.045, 7.547, 12.603], [0.313, 8.516, 12.274], [8.867, 9.621, 8.598], [6.12, 1.824, 6.936], [11.732, 3.619, 10.42], [5.494, 4.39, 3.515], [13.699, 10.252, 0.397], [12.279, 7.594, 3.881], [2.908, 9.999, 5.653], [7.714, 8.917, 3.128], [0.018, 9.296, 9.638], [4.976, 8.392, 2.355], [1.637, 7.005, 8.148], [8.875, 2.996, 1.59], [10.162, 5.918, 10.274], [6.434, 0.477, 14.454], [10.397, 8.163, 5.914]]}}, "notes_on_the_results": {"why_null": "Values of youngs_modulus_gpa, bulk_modulus_gpa and shear_modulus_gpa that aren't known to be sound are left out."}, "run_times": ["melt and quench on a learned NEP in LAMMPS, and an anneal on PET-MAD-S 1.6, of which only 4 hot melts are used here, 6 runs (97 to 102 atoms): 1,160 to 1,408 s each on 4 vCPUs (AMD EPYC).", "r²SCAN+rVV10 dynamics in the DFT code, for one of a quench's four stages, 16 runs (97 to 102 atoms): 196 to 362 s each on one H100.", "r²SCAN+rVV10 relaxation, 4 runs (97 to 102 atoms): 290 to 588 s each on 8 vCPUs (Intel Xeon).", "r²SCAN optical spectrum and HSE06 levels in the DFT code, 4 runs (97 to 102 atoms): 116 to 387 s each on 16 vCPUs (AMD EPYC, Intel Xeon).", "r²SCAN+rVV10 elastic constants in the DFT code, with the ions' moves proposed by the learned potential PET-MAD-S 1.6, 4 runs (97 to 102 atoms): 462 to 676 s each on 16 vCPUs (Intel Xeon).", "r²SCAN response to a field in the DFT code (102 atoms): 42 s on one H100.", "r²SCAN+rVV10 force constants in the DFT code, along moves proposed by the learned potential PET-MAD-S 1.6 (102 atoms): 164 s on 16 vCPUs (AMD EPYC)."]}